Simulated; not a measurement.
{"formula": "Y6Co2Cu", "space_group": "Immm", "property": "Bader charges", "method": {"name": "r²SCAN, with Bader's analysis of the density", "program": "our DFT code", "known_error": "In our tests on over 100 crystals, our DFT code's and VASP's mean charges of an element differed by 0.01 e in the median, and by about 0.3 e at most, in perchlorates, where our DFT code's match a calculation with all the electrons."}, "notes": ["Sites are numbered by element in the order of the structure's list, and are given only where an element's atoms differ by 0.05 e or more.", "A Bader charge is not an oxidation state: in a salt it's usually smaller, and in an alloy it also counts how the atoms share the space.", "Our own script averages the atoms' charges, and gives any maximum of the density on a bond between two like atoms of a non-metal or metalloid to those atoms.", "Electrons between the atoms, as in an electride, count as an atom's unless the density has a maximum there.", "The remaining notes are on the crystal's structure and ground state.", "r²SCAN puts the magnetic metals Cr, Fe and Co too low in energy beside many of their compounds, so one that has been made can seem unstable, most of all where that element is among its competing phases.", "r²SCAN can give a metal moments that are too large, or that the real one lacks, and can choose the wrong order."], "structure": {"cell": {"a": 9.353, "b": 9.57, "c": 9.771}, "sites": [["Y", "8l", 0, 0.3125, 0.2444], ["Y", "8m", 0.1857, 0, 0.1706], ["Y", "8n", 0.2741, 0.3247, 0], ["Co", "4g", 0, 0.1683, 0], ["Co", "4i", 0, 0, 0.389], ["Cu", "2b", 0, 0.5, 0.5], ["Cu", "2d", 0.5, 0, 0.5]], "relaxed_in": "r²SCAN", "starting_structure": "a calculated one from the Alexandria database"}, "values": {"mean_charges_e": {"Y": 1.05, "Co": -2.05, "Cu": -2.18}, "charges_of_unlike_sites_e": {"Y1": 0.84, "Y2": 1.14, "Y3": 1.16, "Co1": -2.1, "Co2": -2.01, "Cu1": -2.24, "Cu2": -2.12}, "mean_basin_volumes_Å3": {"Y": 21.6, "Co": 27.3, "Cu": 34.6}}, "ground_state": {"method": "r²SCAN", "program": "our DFT code", "energy_above_hull_meV_per_atom": 45, "magnetic_order": "antiferromagnetic"}, "run_times": {"this_property": ["Our DFT code, r²SCAN single point with Bader charges, 2 runs (36 atoms, 108 k-points, spin-polarised): 3.4 to 9.5 min each on 16 vCPUs (AMD EPYC)."]}}